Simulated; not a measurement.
{"material": "AlN with Mg on 16.7% of the cation sites and Ta on 8.33% of the cation sites, stress-free", "series": ["AlN with 8 Mg on cation sites and 4 X on cation sites, in a cell of 48 formula units, stress-free: the element X changes", "AlN with 2n Mg on cation sites and n Ta on cation sites, in a cell of 48 formula units, stress-free: the number n changes", "AlN with 8 X on cation sites and 4 Ta on cation sites, in a cell of 48 formula units, stress-free: the element X changes"], "method": "Plane-wave PAW DFT in our DFT code, with static nuclei, in a neutral periodic cell of 48 formula units, Al36Mg8Ta4N48. Structures were searched with the learned potential PET-MAD, which also proposed the steps, and relaxed on r²SCAN+rVV10's forces at the k-point (¼, ¼, ¼). Values in r²SCAN, PBEsol and LDA are each relaxed again in that functional, on its own lattice, and HSE06's are single points on the r²SCAN+rVV10 structures. Energies, gaps and charges are taken on four k-points that include Γ, after a search for lower electronic states, which also tries spin in the main method, and in the others if the gap is narrow. A gap is between the last filled and the first empty level there, a defect's included. The smooth cutoff is centred at 570 eV, or 510 eV in HSE06. The cell's size and c/a are free, and it keeps its hexagonal shape. The cations are in one fixed quasi-random arrangement. Coordinations are Hoppe's effective ones, with their weighted bond lengths. The dopants' and vacancies' sites aren't searched again in the reversed state, so it can differ in energy. Uniform reversal is a climbing elastic band on which the columns of atoms along c are held in step. The atoms are otherwise free. A barrier is its top over the starting state. That top wasn't tested for a second unstable direction, so a lower way may lie beside it. The polarisation is half the charge that a reversal moves along c, by Berry phases. Those phases, and the images' and the reversed state's energies, are at (¼, ¼, ¼). The steepest slope is the field along c at which the band's own path would run downhill throughout. Nothing is relaxed in a field, so it only estimates the intrinsic coercive field. Real films switch by nuclei and moving walls, at lower fields. The free path holds no atoms, and its barrier depends on the cell's size. It was searched with PET-MAD, on which its way between the saddles rests. The other methods have only the saddle that is highest in the main one.", "known_errors": ["The checks against measurements give mean differences, for r²SCAN+rVV10 unless another method is named. Our marks were set beforehand. A value's is in brackets, and changes between compositions or stresses have to be within 50% of their size, with 80% going the right way.", "The polarisation, against the remanent one of AlScN, AlBN, AlYN, AlGdN, GaScN and ZnMgO films: 7% off on 15 values (mark 10%); the changes are 37% off; 6 of 6 go the right way. This met our marks.", "The steepest slope of a uniform reversal's energy against its polarisation, in stress-free cells, against alloy films' coercive fields: 4.0 times as large on 9 values (mark 50%). This missed our marks. In clamped AlScN it's 6 times. Films switch by nuclei and moving walls.", "That slope's relative changes, against those of coercive fields: the changes are 39% off; 12 of 14 go the right way. This met our marks.", "Barriers have no measured values. Other dopants weren't checked, nor the effects of vacancies.", "VASP's r²SCAN+rVV10 differs by 1% on 6 barriers (of 228 meV per formula unit on average).", "In undoped crystals, on 24 barriers (of 409 meV per formula unit on average), the differences from the RPA are 3% for r²SCAN+rVV10, 4% for r²SCAN, 8% for PBEsol, 4% for LDA and 2% for HSE06.", "The free path is searched twice, the second time harder, and the lower sound one is kept. ", "Our DFT code warns that the Berry phases' mesh is coarse, but 2×2×4 k-points changed 7 polarisations by 0.2% at most.", "Another quasi-random arrangement of the dopants changed 12 uniform barriers by 4% on average, and 19 meV per formula unit at most."], "starting_state": {"r²SCAN+rVV10": {"a_A": 3.18, "c_A": 5.024, "c_over_a": 1.58, "mean_u": 0.3846, "least_and_most_buckling_of_a_column_A": [0.39, 0.68], "volume_per_cation_site_A3": 21.99, "by_element": {"Al": {"coordination": 3.9, "bond_A": 1.894, "bader_charge_e": 2.5}, "Mg": {"coordination": 3.9, "bond_A": 2.046, "bader_charge_e": 1.7}, "Ta": {"coordination": 3.9, "bond_A": 1.943, "bader_charge_e": 2.5}, "N": {"coordination": 3.9, "bond_A": 1.917, "bader_charge_e": -2.36}}}, "gap_eV": {"r²SCAN+rVV10": 2.34, "HSE06": 3.17}}, "uniform_reversal": {"by the layered hexagonal structure": {"motion": "Each buckled layer flattens, and buckles the other way.", "barrier_meV_per_formula_unit": {"r²SCAN+rVV10": 134.2, "r²SCAN": 143.4, "PBEsol": 107.9, "LDA": 103.2, "HSE06": 133.9}, "polarisation_uC_per_cm2": {"r²SCAN+rVV10": 127.2, "r²SCAN": 127.2, "PBEsol": 126.1, "LDA": 127.8}, "steepest_slope_as_a_field_there_and_back_MV_per_cm": {"r²SCAN+rVV10": [20.5, 19.2], "r²SCAN": [21.8, 20.3], "PBEsol": [17.2, 16.0], "LDA": [17.0, 15.8]}, "reversed_state's_energy_meV_per_formula_unit": {"r²SCAN+rVV10": 6.6, "r²SCAN": 6.6, "PBEsol": 6.4, "LDA": 6.4}, "r²SCAN+rVV10": {"anions'_mean_travel_against_the_cations_A": 1.16, "effective_charge_of_an_anion_over_that_travel_e": -3.01, "images": {"charge_switched_uC_per_cm2": [0.0, 8.2, 19.1, 34.5, 56.0, 83.0, 129.5, 170.5, 198.8, 220.4, 235.4, 246.3, 254.5], "energy_meV_per_formula_unit": [0.0, 12.1, 42.1, 82.6, 119.8, 133.8, 121.5, 132.1, 118.2, 83.2, 46.2, 18.2, 6.6], "largest_force_left_eV_per_A": 0.07}}, "top": {"r²SCAN+rVV10": {"a_A": 3.329, "c_A": 4.343, "c_over_a": 1.304, "mean_u": 0.4629, "least_and_most_buckling_of_a_column_A": [0.11, 0.19], "volume_per_cation_site_A3": 20.84, "by_element": {"Al": {"coordination": 4.2, "bond_A": 1.929, "bader_charge_e": 2.52}, "Mg": {"coordination": 4.5, "bond_A": 2.062, "bader_charge_e": 1.71}, "Ta": {"coordination": 4.4, "bond_A": 1.988, "bader_charge_e": 2.55}, "N": {"coordination": 4.2, "bond_A": 1.952, "bader_charge_e": -2.38}}}, "gap_eV": {"r²SCAN+rVV10": 1.38, "HSE06": 2.15}}}}, "lowest_free_path_found": {"search": "PET-MAD relaxed 10 paths, towards 1 reversed state. The one that was kept, by its r²SCAN+rVV10 top, began as the route by the layered hexagonal structure, taken by single columns. It has 20 high summits in PET-MAD, of which r²SCAN+rVV10 refined 1.", "barrier_meV_per_formula_unit": {"r²SCAN+rVV10": 81.0, "r²SCAN": 78.1, "PBEsol": 78.4, "LDA": 81.0, "HSE06": 78.3}, "r²SCAN+rVV10": {"barrier_eV_per_cell": 3.89, "barrier_over_the_lowest_uniform_one": 0.6, "columns_at_the_top": {"under a fifth of the way": 6, "on their way": 2, "over four fifths of the way": 16}}, "top": {"r²SCAN+rVV10": {"a_A": 3.193, "c_A": 5.061, "c_over_a": 1.585, "mean_u": 0.5452, "least_and_most_buckling_of_a_column_A": [-0.7, 0.66], "volume_per_cation_site_A3": 22.34, "by_element": {"Al": {"coordination": 3.9, "bond_A": 1.89, "bader_charge_e": 2.5}, "Mg": {"coordination": 3.8, "bond_A": 2.038, "bader_charge_e": 1.7}, "Ta": {"coordination": 4.0, "bond_A": 1.942, "bader_charge_e": 2.51}, "N": {"coordination": 3.8, "bond_A": 1.913, "bader_charge_e": -2.37}}}, "gap_eV": {"r²SCAN+rVV10": 2.24, "HSE06": 3.0}}}, "changes": {"from": "AlN, stress-free", "the barrier to uniform reversal by the layered hexagonal structure, in meV per formula unit": {"r²SCAN+rVV10": -92.0, "r²SCAN": -91.4, "PBEsol": -86.6, "LDA": -90.9, "HSE06": -89.7, "methods_agree_on_the_sign": "yes"}, "the barrier on the lowest free path found, in meV per formula unit": {"r²SCAN+rVV10": -14.0, "r²SCAN": -13.3, "PBEsol": -14.1, "LDA": -15.0, "HSE06": -13.7, "methods_agree_on_the_sign": "yes"}, "the polarisation that reverses by the layered hexagonal structure, in μC/cm²": {"r²SCAN+rVV10": -7.8, "r²SCAN": -7.5, "PBEsol": -7.7, "LDA": -8.2, "methods_agree_on_the_sign": "yes"}}, "r²SCAN+rVV10_structure_at_the_top_by_the_layered_hexagonal_structure": {"cell_A": [[9.988, 0.0, 0.0], [0.0, 11.533, 0.0], [0.0, 0.0, 8.685]], "fractional_positions": {"Al": "0.9991 0.0057 0.9828; 0.1596 0.2519 0.9861; 0.9976 0.1650 0.2363; 0.1592 0.4132 0.2415; 0.9974 0.9988 0.4781; 0.1584 0.2502 0.4731; 0.9926 0.1674 0.7252; 0.1547 0.4155 0.7215; 0.9982 0.4967 0.9852; 0.0009 0.6630 0.2256; 0.1647 0.9251 0.2224; 0.9940 0.4996 0.4766; 0.1540 0.7564 0.4823; 0.9937 0.6607 0.7372; 0.1606 0.9232 0.7424; 0.3325 0.1688 0.2379; 0.5042 0.4102 0.2301; 0.5088 0.2479 0.4707; 0.3315 0.4897 0.9814; 0.5047 0.7545 0.9688; 0.5016 0.9270 0.2336; 0.5091 0.7554 0.4897; 0.5068 0.9228 0.7303; 0.8357 0.2501 0.9912; 0.6689 0.1624 0.2208; 0.6728 0.0003 0.4782; 0.8298 0.2490 0.4709; 0.6754 0.1644 0.7421; 0.8375 0.4129 0.7303; 0.6685 0.4964 0.9632; 0.8405 0.7534 0.9711; 0.8354 0.9216 0.2241; 0.6715 0.4959 0.4980; 0.8390 0.7551 0.4885; 0.6764 0.6669 0.7388; 0.8358 0.9207 0.7388", "Mg": "0.1556 0.7546 0.9759; 0.3339 0.0011 0.9846; 0.5027 0.2510 0.9866; 0.3309 0.9958 0.4708; 0.5039 0.4124 0.7318; 0.3350 0.4872 0.4770; 0.6695 0.9985 0.9806; 0.8349 0.4138 0.2301", "Ta": "0.3319 0.1664 0.7227; 0.3290 0.6665 0.2324; 0.3304 0.6643 0.7316; 0.6715 0.6667 0.2215", "N": "0.9991 0.0036 0.2128; 0.1636 0.2498 0.2161; 0.9982 0.1640 0.4644; 0.1528 0.4126 0.4651; 0.9980 0.0022 0.7098; 0.1568 0.2526 0.7059; 0.9989 0.1700 0.9583; 0.1640 0.4161 0.9571; 0.0096 0.5044 0.2130; 0.1643 0.7504 0.2156; 0.9974 0.6671 0.4598; 0.1526 0.9116 0.4560; 0.9974 0.5013 0.7091; 0.1599 0.7500 0.7108; 0.9892 0.6583 0.9622; 0.1560 0.9238 0.9654; 0.3346 0.0035 0.2201; 0.4986 0.2465 0.2234; 0.3292 0.1798 0.4684; 0.5165 0.4141 0.4537; 0.3322 0.9957 0.7102; 0.5072 0.2369 0.7012; 0.3205 0.1768 0.9527; 0.4996 0.4271 0.9718; 0.3280 0.4966 0.2130; 0.4983 0.7554 0.2082; 0.3355 0.6786 0.4638; 0.5128 0.9107 0.4669; 0.3195 0.5014 0.7149; 0.5082 0.7451 0.7138; 0.3416 0.6618 0.9635; 0.5003 0.9078 0.9535; 0.6681 0.9963 0.2200; 0.8356 0.2407 0.2186; 0.6692 0.1631 0.4557; 0.8313 0.4182 0.4691; 0.6734 0.9999 0.7055; 0.8327 0.2505 0.7036; 0.6785 0.1714 0.9663; 0.8352 0.4147 0.9578; 0.6604 0.5051 0.2016; 0.8411 0.7502 0.2092; 0.6695 0.6673 0.4590; 0.8362 0.9139 0.4566; 0.6783 0.5078 0.7214; 0.8347 0.7522 0.7142; 0.6696 0.6714 0.9657; 0.8462 0.9119 0.9658"}}, "run_times": ["one route's r²SCAN+rVV10 relaxations and elastic bands in our DFT code, with starts and steps from PET-MAD (96 atoms): 648 s on 8 vCPUs (AMD EPYC).", "a search for paths with PET-MAD, and its r²SCAN+rVV10 saddles in our DFT code, 2 runs (96 atoms): 3,646 to 3,843 s each on 16 vCPUs (Intel Xeon).", "r²SCAN+rVV10 single points in our DFT code, with a search for lower electronic states and Bader charges (96 atoms): 746 s on 8 vCPUs (Intel Xeon).", "the phases, bands and saddle relaxed again in r²SCAN, in our DFT code, with steps from PET-MAD (96 atoms): 511 s on 8 vCPUs (Intel Xeon).", "r²SCAN single points in our DFT code, with a search for lower electronic states (96 atoms): 379 s on 8 vCPUs (Intel Xeon).", "the phases, bands and saddle relaxed again in PBEsol, in our DFT code, with steps from PET-MAD (96 atoms): 622 s on 8 vCPUs (Intel Xeon).", "PBEsol single points in our DFT code, with a search for lower electronic states (96 atoms): 67 s on 8 vCPUs (Intel Xeon).", "the phases, bands and saddle relaxed again in LDA, in our DFT code, with steps from PET-MAD (96 atoms): 846 s on 8 vCPUs (Intel Xeon).", "LDA single points in our DFT code, with a search for lower electronic states (96 atoms): 127 s on 8 vCPUs (AMD EPYC).", "HSE06 single points in our DFT code, with a search for lower electronic states (96 atoms): 2,779 s on 16 vCPUs (Intel Xeon).", "r²SCAN+rVV10 single points in our DFT code, with a search for lower electronic states and Berry phases (96 atoms): 666 s on 8 vCPUs (Intel Xeon).", "r²SCAN single points in our DFT code, with a search for lower electronic states and Berry phases (96 atoms): 702 s on 8 vCPUs (Intel Xeon).", "PBEsol single points in our DFT code, with a search for lower electronic states and Berry phases (96 atoms): 107 s on 8 vCPUs (Intel Xeon).", "LDA single points in our DFT code, with a search for lower electronic states and Berry phases (96 atoms): 160 s on 8 vCPUs (Intel Xeon)."]}